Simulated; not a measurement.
{"formula": "Ba2SnO4", "space_group": "I4/mmm", "property": "quasiparticle band gap", "method": {"name": "G₀W₀ from r²SCAN, without phonons or spin–orbit coupling, but for the values that name the coupling", "program": "dft", "known_error": "In our tests on 25 oxides such as SnO₂, CaO and LaAlO₃, G₀W₀ from r²SCAN missed 12 measured band gaps by 0.4 eV on average, either way, and lay 0.3 above 13 edges of absorption."}, "notes": ["For the gap with spin–orbit coupling, each band edge is moved as the coupling moves it in r²SCAN.", "Excitons absorb light below this gap: by some tens of meV in a covalent semiconductor, by up to several tenths of an eV in an oxide, and by 1 to 4 eV where molecular ions or separate groups, such as NO₂⁻ or VO₄³⁻, hold them.", "The DFT code gives the quasiparticle levels, and our own scripts extrapolate them in plane waves and k-points and interpolate them onto a denser mesh of k-points.", "Coordinates of k are in the reciprocal axes of the conventional cell."], "caution": "Some of these results are doubtful; see the notes after them.", "values": {"band_gap_eV": 4.8, "gap_type": "indirect", "valence_top_at": "zone-boundary point k = (0.5, 0.5, 0)", "conduction_bottom_at": "Γ", "least_direct_gap_eV": 5.18, "least_direct_gap_at": "Γ", "numerical_error_eV": 0.07, "quasiparticle_weight_at_valence_top": 0.76, "quasiparticle_weight_at_conduction_bottom": 0.83, "gap_between_the_same_states_in_r²SCAN_eV": 3.48, "gap_between_the_same_states_with_bare_exchange_eV": 12.5, "band_gap_with_spin_orbit_eV": 4.8, "least_direct_gap_with_spin_orbit_eV": 5.15}, "structure": {"cell": {"a": 4.159, "c": 13.311}, "sites": [["Ba", "4e", 0, 0, 0.3538], ["Sn", "2a", 0, 0, 0], ["O", "4c", 0, 0.5, 0], ["O", "4e", 0, 0, 0.1552]], "relaxed_in": "r²SCAN", "starting_structure": "a measured one from the Crystallography Open Database"}, "ground_state": {"method": "r²SCAN", "program": "dft", "energy_above_hull_meV_per_atom": 0, "band_gap_eV": 3.45, "band_gap_with_spin_orbit_eV": 3.45, "magnetic_order": "none"}, "notes_on_the_results": {"notes": ["In r²SCAN the valence-band top is at a point near k = (0.32, 0, 0), where G₀W₀'s band is too near its own top to tell which is higher.", "On 75 k-points, with the screening and the empty bands cut off at 100 eV, G₀W₀'s gap is an unconverged 4.64 eV. Extrapolating the mesh, from 32 and 75 points, changes that by −0.04 eV. Extrapolating the basis, by runs with harder PAW files and cutoffs of up to 260 eV on a coarser mesh, and by a remainder that is fitted to higher cutoffs in small cells, changes it by +0.21 eV. The numerical error is about ±0.07 eV, mostly from the basis.", "Spin–orbit coupling changes r²SCAN's gap by under 0.02 eV."]}, "run_times": {"this_property": ["G₀W₀@r²SCAN quasiparticle energies with their ground state, 6 runs (7 atoms): from 30 s (32 k-points, 290 bands, 100 eV screening cutoff) to 8.0 min (16 k-points, 1,129 bands, 260 eV screening cutoff) on 4 vCPUs, summing to 15 min.", "r²SCAN single point with band energies, 2 runs (7 atoms, 72 k-points): 4 s (bands at 1 k-point) and 5 s (bands at 10 k-points) on 4 vCPUs (Intel Xeon).", "r²SCAN+SOC single point with band energies (7 atoms, 72 k-points, with a search for the band edges): 13 s on 16 vCPUs (AMD EPYC).", "Together these used 64 vCPU-minutes."]}}